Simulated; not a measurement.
{"formula": "LiSb4F13", "space_group": "I-4", "property": "band gap", "method": {"name": "HSE06, without phonons or spin–orbit coupling, but for the values that name the coupling", "program": "dft"}, "notes": ["HSE06's band edges were sought on its k-mesh, at points where the ground state's bands lie at or near their edges, and where its own levels pointed to a narrower gap. So a place that symmetry doesn't fix is usually taken from those bands, and is only rough.", "The change that spin–orbit coupling makes to the gap is from HSE06 made self-consistent with it.", "Coordinates of k are in the reciprocal axes of the conventional cell."], "values": {"band_gap_eV": 6.08, "gap_type": "indirect", "valence_top_at": "Γ", "conduction_bottom_at": "near k = (0.01, 0.01, 0.51)", "least_direct_gap_eV": 6.21, "least_direct_gap_at": "near k = (0, 0, 0.42)", "band_gap_with_spin_orbit_eV": 6.02, "least_direct_gap_with_spin_orbit_eV": 6.15}, "structure": {"cell": {"a": 9.762, "c": 5.544}, "sites": [["Li", "2a", 0, 0, 0], ["Sb", "8g", 0.0301, 0.2841, 0.4957], ["F", "2c", 0, 0.5, 0.25], ["F", "8g", 0.0553, 0.8595, 0.7077], ["F", "8g", 0.106, 0.3711, 0.8932], ["F", "8g", 0.0949, 0.7847, 0.247]], "relaxed_in": "r²SCAN", "starting_structure": "a guess, made by putting other elements into another crystal's structure, and relaxing or resizing it with learned potentials"}, "ground_state": {"method": "r²SCAN", "program": "dft", "energy_above_hull_meV_per_atom": 34, "band_gap_eV": 5.25, "band_gap_with_spin_orbit_eV": 5.19, "magnetic_order": "none"}, "notes_on_the_results": {"on_the_method": {"known_error": "In our tests on 19 halides to which it gave over 6 eV, HSE06 was 2 eV narrower than the measured gap on average."}}, "run_times": {"this_property": ["HSE06 single point with band energies, 2 runs (18 atoms, bands at 3 k-points): 21 s (24 k-points) and 28 s (3×3×3 k-mesh) on 16 vCPUs (Intel Xeon).", "HSE06+SOC single point with band energies (18 atoms, 3×3×3 k-mesh, bands at 3 k-points): 92 s on 32 vCPUs (Intel Xeon).", "Together these used 62 vCPU-minutes."]}}